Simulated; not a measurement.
{"formula": "Rb2PuCl6", "space_group": "P6_3mc", "property": "band gap", "method": {"name": "HSE06, without phonons or spin–orbit coupling", "program": "dft", "known_error": "We have no test on such magnets, and in our tests on four magnetic dioxides of actinides HSE06 missed the measured gap by 0.3 eV on average."}, "notes": ["Spin–orbit coupling, which is left out, splits a partly filled f shell, and may change this gap markedly.", "The remaining notes are on the crystal's structure and ground state.", "A partly filled 5f shell has several states in r²SCAN, and a calculation can end in one that is up to 0.1 eV per atom above the lowest, with another gap and another ranking of the magnetic orders.", "r²SCAN puts the filled 5f levels of plutonium too high and the empty ones too low, so the real gap may be much wider than r²SCAN's, as it was by 1.5 to 2 eV in our tests of three dioxides.", "r²SCAN+rVV10 can choose the wrong magnetic order, or give one to a crystal that really has none."], "caution": "The crystal's structure or ground state is in some doubt; see the notes after the results.", "values": {"band_gap_eV": 2.78, "gap_type": "direct", "valence_top_at": "M", "conduction_bottom_at": "M", "least_direct_gap_eV": 2.78, "band_gap_with_spin_orbit_eV": null}, "structure": {"cell": {"a": 7.292, "c": 11.59}, "sites": [["Rb", "2a", 0, 0, 0], ["Rb", "2b", "1/3", "2/3", 0.2487], ["Pu", "2b", "1/3", "2/3", 0.8659], ["Cl", "6c", 0.1592, 0.8408, 0.748], ["Cl", "6c", 0.5001, 0.4999, 0.9958]], "relaxed_in": "r²SCAN+rVV10", "starting_structure": "a calculated one from the Materials Project"}, "ground_state": {"method": "r²SCAN+rVV10", "program": "dft", "energy_above_hull_meV_per_atom": 0, "band_gap_eV": 1.22, "band_gap_with_spin_orbit_eV": 1.33, "magnetic_order": "ferromagnetic", "kind_of_order_is_decided_in_this_method": false}, "notes_on_the_results": {"notes": ["Both edges belong to the majority spin.", "HSE06 with spin–orbit coupling isn't set up here for magnets. The change that the coupling makes in r²SCAN+rVV10 would leave a gap of 2.89 eV, but what it does to this partly filled shell there needn't hold in HSE06.", "The remaining notes are on the crystal's structure and ground state.", "The ground state's moments on plutonium are the spins alone, without the orbital moments that spin–orbit coupling brings. The real moments on plutonium, and their order, may be quite different, or they may vanish.", "The magnetic order is undecided, since the lowest states are too close to rank with confidence.", "A distortion to a lower symmetry strains the crystal by up to 0.7% and shifts atoms by up to 0.02 Å, which is averaged out in the structure that is given."]}, "run_times": {"this_property": ["HSE06 single point with band energies (18 atoms, 18 k-points, bands at 4 k-points, spin-polarised): 16 min on 16 vCPUs (AMD EPYC).", "HSE06 single point with band energies (18 atoms, 18 k-points, bands at 4 k-points, spin-polarised): 8.6 min on 32 vCPUs (AMD EPYC).", "PBEsol+U single point, 2 runs (18 atoms, 8 k-points, spin-polarised): 29 to 34 s each on 4 vCPUs (AMD EPYC).", "PBEsol+U search for the lowest filling of the orbitals (18 atoms, 8 k-points, spin-polarised, light settings): 4.2 min on 4 vCPUs (AMD EPYC).", "Together these used 9.2 vCPU-hours."]}}